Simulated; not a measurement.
{"material": "amorphous Al₄₃Mg₂₃Si₁₈B₁₆ oxynitride with 47% N", "nominal_atomic_percent": {"Al": 19.6, "B": 7.29, "Mg": 10.48, "N": 25.58, "O": 28.85, "Si": 8.2}, "how_its_cells_were_made": "The learned potential PET-MAD-S 1.6 cooled 6 melts of about 101 atoms (starting temperature 3700 to 4300 K) at 100 to 120 K/ps, with its pressure corrected to DFT's, to 45% of their starting temperature, and then to 300 K in a few ps. VASP, in r²SCAN+rVV10 without spin, then relaxed each glass's atoms and volume at 0 K. Springs kept the hot anions from pairing. So fast a quench leaves more disorder than a real glass has, and the composition may really crystallise or unmix.", "caution": "Some of these results are doubtful; see the notes after them.", "cell": "Number 1 of 6. One cell's values scatter about the glass's.", "atoms_in_the_cell": {"Al": 20, "B": 7, "Mg": 10, "N": 25, "O": 29, "Si": 8}, "structure": {"method": "A learned potential's quench, last relaxed in r²SCAN+rVV10 by our DFT code.", "cubic_cell_side_angstrom": 10.365, "positions_angstrom": {"Al": [[9.31, 6.64, 6.86], [2.1, 1.0, 1.28], [10.17, 2.01, 3.94], [5.02, 0.89, 0.87], [2.45, 5.83, 3.16], [2.84, 4.86, 0.27], [10.05, 9.83, 5.88], [9.07, 8.67, 1.75], [2.95, 1.13, 8.63], [6.22, 3.71, 0.2], [0.61, 2.46, 9.75], [7.78, 1.22, 0.34], [4.82, 5.98, 9.09], [7.67, 9.48, 7.95], [9.78, 2.22, 6.94], [8.09, 0.01, 3.47], [7.02, 2.54, 3.13], [6.24, 8.33, 2.1], [9.83, 7.54, 9.61], [1.48, 7.86, 5.58]], "B": [[0.81, 3.39, 1.58], [5.04, 4.28, 3.88], [8.98, 3.94, 0.84], [9.68, 1.56, 1.52], [0.88, 8.89, 1.61], [7.73, 6.15, 0.87], [10.03, 5.11, 2.86]], "Mg": [[8.64, 7.39, 4.38], [3.7, 5.87, 6.0], [0.39, 9.88, 8.92], [4.55, 0.94, 3.85], [0.67, 4.89, 8.16], [3.58, 8.28, 1.02], [4.75, 9.28, 8.43], [6.25, 3.69, 7.04], [4.89, 5.8, 1.89], [8.05, 4.57, 4.73]], "N": [[0.59, 1.97, 2.21], [10.02, 7.98, 5.82], [0.59, 2.75, 5.49], [6.24, 3.83, 4.24], [6.73, 1.03, 4.17], [7.72, 6.25, 6.02], [0.91, 4.94, 3.62], [5.8, 1.56, 6.88], [1.78, 3.42, 0.56], [7.22, 0.43, 9.15], [3.95, 7.63, 9.37], [7.78, 4.72, 0.63], [4.71, 4.79, 0.11], [8.82, 0.41, 1.73], [10.1, 4.41, 1.61], [3.94, 4.8, 3.41], [7.75, 8.63, 3.03], [6.41, 2.15, 1.31], [1.55, 0.9, 9.83], [9.22, 2.48, 0.41], [2.69, 7.12, 4.43], [5.34, 5.58, 7.41], [4.59, 0.97, 9.43], [4.18, 9.54, 4.8], [3.13, 1.55, 5.18]], "O": [[2.43, 7.14, 7.0], [8.72, 2.94, 3.56], [2.45, 4.32, 5.84], [1.19, 8.0, 9.09], [1.56, 9.65, 5.55], [9.61, 0.39, 4.4], [9.07, 8.74, 8.59], [3.7, 1.22, 1.98], [0.01, 5.25, 6.27], [8.76, 7.1, 0.68], [2.3, 5.57, 9.04], [5.39, 9.53, 1.16], [2.74, 6.26, 1.45], [2.1, 9.49, 1.58], [2.5, 2.54, 7.68], [6.44, 3.05, 8.94], [8.16, 2.52, 6.25], [6.53, 6.76, 1.24], [10.35, 8.97, 0.49], [8.95, 5.74, 3.39], [10.27, 3.16, 8.32], [5.21, 7.11, 5.33], [9.65, 6.17, 8.54], [3.22, 10.16, 7.42], [0.24, 8.33, 2.66], [4.74, 7.67, 2.8], [10.27, 0.57, 7.26], [7.92, 10.17, 6.31], [6.36, 8.24, 7.57]], "Si": [[7.08, 1.2, 5.87], [2.33, 2.63, 6.08], [5.99, 1.48, 8.55], [4.16, 7.97, 4.35], [0.9, 4.44, 5.2], [2.48, 7.2, 8.63], [3.06, 10.33, 5.76], [6.25, 6.82, 6.62]]}}, "density": {"method": "The volume that VASP's r²SCAN+rVV10 gave after the learned potential's quench.", "known_error": "It was 4% from the measured density (root mean square) in 45 oxide glasses and dense films.", "g_per_cm3": 2.83}, "thermal_conductivity": {"method": "Calculated by the harmonic theory of Allen and Feldman, in r²SCAN+rVV10 without spin, by our plane-wave PAW DFT code. That relaxed the cell's atoms again at its volume, to 0.003 eV/Å, and found its force constants by perturbation theory, at 500 eV and Γ. They were interpolated to 4×4×4 wavevectors, with the long-ranged forces of the Born charges. A mode's diffusivity sums its couplings to the others by the heat flux, and we gave that sum's delta function a Gaussian's standard deviation of 1.6 meV, which is four spacings of the lower half of the modes. The modes have Bose–Einstein statistics, and the structure is frozen at every temperature. Anharmonicity, the long free paths of sound waves, any electrons' heat and a film's interfaces are left out.", "known_error": "It usually reads low, and it failed its check on films. For about 55 bulk oxide glasses at room temperature, it gave a median 0.8 of the measured value, and 0.65 to 1.1 for eight in ten. About a quarter of those were measured as diffusivities, which we multiplied by our own heat capacities. For 19 oxide and nitride films the median was 0.8 too, but that range was 0.5 to 1.6, and it predicted the changes between one laboratory's films no better than assuming none. In–Zn and In–Ga–Zn oxides read 0.45 to 0.75, and no oxide of Hf or Zr could be checked. Other temperatures are nearly unchecked, and the cold values can be much lower still, as Si₃N₄'s was at 100 K.", "at_300_k_w_per_m_k": 1.2, "along_x_y_and_z_at_300_k_w_per_m_k": [1.27, 1.16, 1.19], "by_temperature_w_per_m_k": {"100 K": 0.492, "150 K": 0.762, "200 K": 0.959, "250 K": 1.1, "300 K": 1.2, "400 K": 1.34, "500 K": 1.41, "600 K": 1.46}}, "dielectric_response": {"method": "Perturbation theory in r²SCAN+rVV10 by our DFT code, on a shifted 2×2×2 mesh, with the ions' part from the harmonic modes at Γ. One soft mode can dominate that part in a cell.", "known_error": "These weren't themselves checked against measurements. In 356 oxide cells both constants were a median 2% above those of a method in VASP, whose static constant erred by about 25% against measured oxides. That one was 1.6 to 1.8 times too high for five of nine films with much La or Zr, and only 0.4 to 0.6 of the four highest measured constants, those of Nb₂O₅, SrTa₂O₆, LaLuO₃ and a bismuth borate.", "electronic_dielectric_constant": 3.26, "static_dielectric_constant": 8.21, "mean_born_charges_e": {"Al": 2.65, "B": 1.88, "Mg": 2.07, "N": -2.19, "O": -1.93, "Si": 3.0}}, "notes_on_the_results": {"caution": ["In this cell, as last relaxed in r²SCAN+rVV10 by our DFT code, boron has only two neighbours within 2 Å at 1 of 7 sites. The learned potential's fast quench often leaves such atoms, which a real glass needn't have. In r²SCAN+rVV10, cells with them typically have a harmonic mode at 1,800 to 2,100 cm⁻¹, which cells without them lack."]}, "run_times": ["r²SCAN+rVV10 relaxation, perturbation theory with a field and Allen–Feldman sums in our DFT code (99 atoms): 297 s on 16 vCPUs (AMD EPYC)."]}